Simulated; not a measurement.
{"formula": "Tl6O2Se", "space_group": "P31m", "property": "refractive index and optical absorption", "method": {"name": "r²SCAN+rVV10 by independent particles, moved to HSE06's gap, without excitons, local fields, phonons or spin–orbit coupling", "program": "dft", "known_error": "In our tests on 54 crystals with direct gaps over 1.2 eV, it missed the refractive index measured below the gap by 3% on average, while Abbe numbers were about a quarter too high, and absorption near the edge was often only half the measured."}, "notes": ["Local fields would lower the index and the absorption most for light polarised perpendicular to its layers. In our tests on four layered semiconductors, that index less the one within the layers was 0.2 to 0.6 too high, so a large birefringence may be half the real one, and a small one many times too small or of the wrong sign. If p, d or f levels of Tl form a band edge, spin–orbit coupling mixes them, which can brighten a weak or forbidden transition, though not one that parity forbids.", "The remaining notes are on the crystal's structure and ground state.", "Without spin–orbit coupling, a narrow gap in r²SCAN+rVV10 of a compound of Sb, Te, Hg or Tl can be too wide as well as too narrow.", "With spin–orbit coupling a gap in r²SCAN+rVV10 is usually too narrow, so it needn't be nearer the real one than the gap without."], "caution": "Some of these results are doubtful; see the notes after them.", "values": {"refractive_index_at_long_wavelengths": 3.32, "electronic_permittivity": 11.0, "refractive_index_at_589_nm": 4.1, "refractive_index_at_589_nm_by_polarisation": {"across c": 4.3, "along c": 3.7}, "birefringence_at_long_wavelengths": 0.141, "birefringence_at_589_nm": 0.6, "abbe_number": null, "onset_of_direct_absorption_at_1_per_μm_eV": 1.48, "onset_above_band_gap_eV": 0.59, "onset_of_direct_absorption_at_10_per_μm_eV": 1.74, "direct_absorption_at_589_nm_per_μm": 28, "efficiency_of_an_ideal_solar_cell_0.5_μm_thick_by_direct_absorption_percent": 16.3}, "structure": {"cell": {"a": 6.461, "c": 6.373}, "sites": [["Tl", "3c", 0.3371, 0, 0], ["Tl", "3c", 0.5732, 0, 0.4843], ["O", "2b", "1/3", "2/3", 0.209], ["Se", "1a", 0, 0, 0.3442]], "relaxed_in": "r²SCAN+rVV10", "starting_structure": "a calculated one, made by putting other elements into a structure from the Materials Project or the Crystallography Open Database and relaxing it with the learned potential PET-OMat"}, "ground_state": {"method": "r²SCAN+rVV10", "program": "dft", "energy_above_hull_meV_per_atom": 38, "magnetic_order": "none"}, "notes_on_the_results": {"notes": ["Every transition is moved up by 0.26 eV, which makes the least direct gap 1.34 eV, as in HSE06. The band gap in HSE06 is 0.90 eV, and without phonons nothing is absorbed between the two.", "The transition across r²SCAN+rVV10's least direct gap, at Γ, is forbidden or nearly so: its Kane energy 2|p|²/m is under 0.01 eV. The first transition at that point whose mean Kane energy is 1 eV or more lies 0.42 eV higher.", "Up to 8 eV, the mean ε₂, smoothed by 0.1 eV, has peaks of 11 at 2.2 eV, 13 at 3.2 eV and 4.5 at 7.4 eV.", "Light of 589 nm lies above the direct gap, so the index there is the real part of a complex one, which we haven't tested and which can change fast with the wavelength. The mean index doesn't rise from 656 nm to 486, where it is 4.16 and 3.85, so it has no Abbe number.", "Sunlight (AM1.5G) offers 52.1 mA/cm² above the band gap of 0.90 eV, of which a film 500 nm thick on a mirror, with no reflection at its front, absorbs 29.8 by direct transitions. With only the radiative loss of a perfect absorber with that gap, a film's efficiency would be 16.3%. With so indirect a gap a real film also absorbs with a phonon's help, as silicon does, and could be far more efficient.", "Spin–orbit coupling, which is left out, narrows the least direct gap by 0.09 eV, and may move the onsets by as much.", "The onsets share the error of HSE06's gap. In our tests on 27 semiconductors to which it gave under 1 eV, HSE06 missed the measured gap by 0.2 eV on average.", "The remaining notes are on the crystal's structure and ground state.", "The crystal's relaxation moved far from the starting structure."]}, "run_times": {"this_property": ["HSE06 single point with band energies (9 atoms, 81 k-points, bands at 6 k-points): 42 s on 16 vCPUs (Intel Xeon).", "r²SCAN+rVV10 single point with independent-particle optics (9 atoms, 150 k-points, 96 bands, k·p interpolation between the k-points): 41 s on 4 vCPUs (Intel Xeon).", "r²SCAN+rVV10 single point with independent-particle optics (9 atoms, 150 k-points, 1 k-point for the optics, 15 empty bands): 26 s on 4 vCPUs (Intel Xeon).", "Together these used 16 vCPU-minutes."]}}